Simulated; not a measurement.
{"formula": "Li2SiOS2", "space_group": "Cmc2_1", "property": "band gap", "method": {"name": "HSE06, without phonons or spin–orbit coupling, but for the values that name the coupling", "program": "dft", "known_error": "In our tests on crystals other than halides to which it gave 4 to 6 eV, HSE06 missed 14 measured band gaps by 0.4 eV on average, nearly always too narrow, and 28 edges of absorption by as much, either way."}, "notes": ["Coordinates of k are in the reciprocal axes of the conventional cell."], "structure": {"cell": {"a": 12.35, "b": 6.747, "c": 4.903}, "sites": [["Li", "8b", 0.1635, 0.1566, 0], ["Si", "4a", 0, 0.367, 0.423], ["O", "4a", 0, 0.4213, 0.0932], ["S", "8b", 0.1432, 0.2139, 0.504]], "relaxed_in": "r²SCAN", "starting_structure": "a calculated one, made by putting other elements into a structure from the Materials Project or the Crystallography Open Database and relaxing it with the learned potential PET-OMat"}, "values": {"band_gap_eV": 4.79, "gap_type": "direct", "valence_top_at": "zone-boundary point k = (1, 0, 0)", "conduction_bottom_at": "zone-boundary point k = (1, 0, 0)", "least_direct_gap_eV": 4.79, "band_gap_with_spin_orbit_eV": 4.79}, "ground_state": {"method": "r²SCAN", "program": "dft", "energy_above_hull_meV_per_atom": 39, "band_gap_eV": 4.14, "magnetic_order": "none"}, "notes_on_the_results": {"notes": ["Spin–orbit coupling doesn't change the gap in r²SCAN on this structure, and so is taken not to change HSE06's."]}, "run_times": {"this_property": ["HSE06 single point with band energies (12 atoms, 32 k-points, bands at 5 k-points): 14 s on 16 vCPUs (AMD EPYC).", "r²SCAN+SOC single point with band energies (12 atoms, 48 k-points, with a search for the band edges over many further k-points): 35 s on 16 vCPUs (Intel Xeon).", "Together these used 13 vCPU-minutes.", "Of these, the runs added for a study of the band edges with spin–orbit coupling (methods run: r²SCAN+SOC) used 9.3 vCPU-minutes.", "A calculation may also rest on runs that weren't added for it."]}}